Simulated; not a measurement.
{"formula": "ScCu", "space_group": "Pm-3m", "property": "relaxed structure and formation energy", "method": {"name": "r²SCAN", "program": "dft", "known_error": "On alloys and other crystals with few anions or none in our tests, it missed measured formation enthalpies by 0.05 eV per atom and volumes by 1.5% on average."}, "notes": ["A learned potential took the relaxation's first steps, and DFT finished it. No distortion of lower symmetry was looked for, except any that an order of spins or orbitals brings, so the crystal may be unstable against one.", "The hull is built from a list of measured and predicted phases of these elements, in the same method. Most of those were relaxed by a learned potential and then loosely by DFT, which in a few left the potential's cell as it was.", "In our tests the cohesive energies of 22 transition metals missed by 0.4 eV per atom on average, and a compound carries its elements' errors in proportion.", "The states at the Fermi level are averaged over about 0.1 eV.", "The formation energy is relative to hcp Sc (ferromagnetic in r²SCAN, unlike the real metal; the moments lower it by about 40 meV per atom) and fcc Cu."], "caution": "Some of these results are doubtful; see the notes after them.", "values": {"formation_energy_eV_per_atom": -0.27, "energy_above_hull_meV_per_atom": 0, "cohesive_energy_eV_per_atom": 4.23, "band_gap_eV": 0.0, "states_at_fermi_level_per_eV_per_atom": 0.62, "unenhanced_sommerfeld_coefficient_mJ_per_K2_per_mol_of_atoms": 1.46, "density_g_per_cm3": 5.32, "volume_Å3_per_atom": 16.95, "magnetic_order": "none", "dimensions_of_bonding": 3, "is_polar": false, "nearest_neighbours_Å": {"Sc–Cu": 2.8}, "neighbours": {"Sc": "8 Cu at 2.80 Å and 6 Sc at 3.24 Å", "Cu": "8 Sc at 2.80 Å and 6 Cu at 3.24 Å"}, "lowest_mixture_of_other_formulas": [{"formula": "Sc7Cu10", "space_group": "Cmce", "share_of_atoms": 0.654, "formation_energy_eV_per_atom": -0.248, "structure_is_by_analogy": true}, {"formula": "Sc2Cu", "space_group": "Pnma", "share_of_atoms": 0.346, "formation_energy_eV_per_atom": -0.205, "structure_is_by_analogy": true}], "energy_above_that_mixture_meV_per_atom": -36}, "measured": ["Measured at an unlisted temperature: a = 3.256 Å (Transactions of the Metallurgical Society of AIME 224, 1082, 1962; COD 1523972). The relaxed volume is 1.8% smaller.", "Measured: band gap 0 eV (CsCl type, a metal, no gap).", "Measured: volume 17.26 Å³/atom (diffraction)."], "structure": {"cell": {"a": 3.236}, "sites": [["Sc", "1a", 0, 0, 0], ["Cu", "1b", 0.5, 0.5, 0.5]], "relaxed_in": "r²SCAN", "before_relaxation": {"source": "a measured one from the Crystallography Open Database", "space_group": "Pm-3m", "cell": {"a": 3.256}, "sites": [["Sc", "1a", 0, 0, 0], ["Cu", "1b", 0.5, 0.5, 0.5]]}}, "notes_on_the_results": {"notes": ["Learned potentials relaxed some other structures of this formula and put them higher, and DFT didn't calculate them, so one may still be lower. The nearest is in space group Pnma, and is estimated to lie about 25 meV per atom higher.", "The relaxed crystal is itself among the listed phases, one from the Materials Project, and the Materials Project or the COD lists a sample in its space group.", "No lower state came from starting with parallel or opposed spins."]}, "run_times": {"relaxation_and_ground_state": ["r²SCAN single point, 9 runs: from 1 s (2 atoms, 1,458 k-points, light settings) to 13 s (4 atoms, 1,024 k-points, spin-polarised, light settings) on 4 vCPUs (AMD EPYC), summing to 37 s.", "r²SCAN relaxation, 2 runs (2 atoms, 4 steps): 5 s (2,916 k-points) and 7 s (6,912 k-points) on 4 vCPUs (AMD EPYC).", "r²SCAN single point with band energies (2 atoms, 1,372 k-points, bands at 204 k-points): 2 s on 4 vCPUs (AMD EPYC).", "Together these used 3.4 vCPU-minutes."]}}